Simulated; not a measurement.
{"formula": "CsRe(CN)3", "space_group": "Fm-3m", "property": "relaxed structure and formation energy", "method": {"name": "r²SCAN", "program": "dft", "known_error": "On compounds other than oxides and halides in our tests, it missed measured formation enthalpies by 0.06 eV per atom and volumes by 1.6% on average. Its competing phases and elements may have used any of our builds. Put on one zero, their energies agreed within 0.13 meV per atom in nine of ten, but about one magnetic run in fifty ended in another state."}, "notes": ["A learned potential took the relaxation's first steps, and DFT finished it. No distortion of lower symmetry was looked for, except any that an order of spins or orbitals brings, so the crystal may be unstable against one.", "The values with spin–orbit coupling rest on a further run, with no atom moved and the spins started along c. All the others leave it out.", "The hull is built from a list of measured and predicted phases of these elements, in the same method. Most of those were relaxed by a learned potential and then loosely by DFT, which in a few left the potential's cell as it was.", "In our tests the cohesive energies of 22 transition metals missed by 0.4 eV per atom on average, and a compound carries its elements' errors in proportion.", "The states at the Fermi level are averaged over about 0.1 eV.", "A label such as Re1 counts that element's sites, in the structure's order.", "The formation energy is relative to bcc Cs, hcp Re, graphite and N₂ molecules.", "Our list of phases has no other structure of this formula, so none was compared.", "Without a U, r²SCAN can turn an insulating salt or complex with moments into a metal.", "The magnetic orders were compared without spin–orbit coupling, which is strong on Re, and can change which is lowest."], "caution": "Some of these results are doubtful; see the notes after them.", "structure": {"cell": {"a": 10.449}, "sites": [["Cs", "8c", 0.25, 0.25, 0.25], ["Re", "4a", 0, 0, 0], ["Re", "4b", 0.5, 0.5, 0.5], ["C", "24e", 0.1949, 0, 0], ["N", "24e", 0.308, 0, 0]], "relaxed_in": "r²SCAN", "before_relaxation": {"source": "a calculated one, made by putting other elements into a structure from the Materials Project or the Crystallography Open Database and relaxing it with the learned potential PET-OMat", "space_group": "Fm-3m", "cell": {"a": 10.51}, "sites": [["Cs", "8c", 0.25, 0.25, 0.25], ["Re", "4a", 0, 0, 0], ["Re", "4b", 0.5, 0.5, 0.5], ["C", "24e", 0.1946, 0, 0], ["N", "24e", 0.3081, 0, 0]]}}, "values": {"formation_energy_eV_per_atom": -0.215, "energy_above_hull_meV_per_atom": 0, "cohesive_energy_eV_per_atom": 5.89, "band_gap_eV": 0.0, "states_at_fermi_level_per_eV_per_atom": 0.19, "unenhanced_sommerfeld_coefficient_mJ_per_K2_per_mol_of_atoms": 0.46, "density_g_per_cm3": 4.62, "volume_Å3_per_atom": 17.83, "magnetic_order": "antiferromagnetic", "kind_of_order_is_decided_in_this_method": true, "net_moment_μB_per_formula_unit": 0.0, "formation_energy_with_spin_orbit_eV_per_atom": -0.207, "band_gap_with_spin_orbit_eV": 0.0, "states_at_fermi_level_with_spin_orbit_per_eV_per_atom": 0.2, "dimensions_of_bonding": 3, "is_polar": false, "nearest_neighbours_Å": {"C–N": 1.18, "Re–N": 2.01, "Re–C": 2.04, "Cs–C": 3.74}, "neighbours": {"Cs": "12 C at 3.74 Å and 12 N at 3.74 Å", "Re1": "6 C at 2.04 Å [ReC₆ octahedron]", "Re2": "6 N at 2.01 Å [ReN₆ octahedron]", "C": "1 N at 1.18 Å, 1 Re at 2.04 Å (N–C–Re 180°) and 4 Cs at 3.74 Å", "N": "1 C at 1.18 Å, 1 Re at 2.01 Å (C–N–Re 180°) and 4 Cs at 3.74 Å"}, "lowest_mixture_of_other_formulas": [{"formula": "CsRe2N4", "space_group": "F-43m", "share_of_atoms": 0.438, "formation_energy_eV_per_atom": -0.265, "structure_is_from": "our own calculations"}, {"formula": "C", "share_of_atoms": 0.297}, {"formula": "CsC2N3", "space_group": "P1", "share_of_atoms": 0.188, "formation_energy_eV_per_atom": -0.25, "structure_is_from": "our own calculations"}, {"formula": "Cs2CN2", "space_group": "C2/m", "share_of_atoms": 0.078, "formation_energy_eV_per_atom": -0.566, "structure_is_from": "the Materials Project"}], "energy_above_that_mixture_meV_per_atom": -8}, "notes_on_the_results": {"notes": ["Only some starts reach its moments, and DFT often gives such a metal moments that the real one lacks, so this one's may not be real.", "Its electrons could fill whole bands, but these overlap the next by at least 1.27 eV."]}, "run_times": {"relaxation_and_ground_state": ["The learned potential PET-MAD, first guess at the structure, which DFT may not use (16 atoms): 16 s on 4 vCPUs (AMD EPYC).", "r²SCAN single point, 2 runs (16 atoms, 3×3×3 k-mesh, spin-polarised): 16 to 21 s each on 4 vCPUs (Intel Xeon).", "r²SCAN relaxation, 9 runs (spin-polarised): from 13 s (16 atoms, 5×5×5 k-mesh, 5 steps) to 59 s (32 atoms, 72 k-points, 5 steps) on 16 vCPUs, summing to 4.8 min.", "r²SCAN single point, 6 runs (16 atoms): from 9 s (5×5×5 k-mesh, light settings) to 17 s (5×5×5 k-mesh, spin-polarised, light settings) on 4 vCPUs (Intel Xeon), summing to 78 s.", "r²SCAN single point, 9 runs (32 atoms, spin-polarised): from 9 s (36 k-points, light settings) to 58 s (256 k-points) on 16 vCPUs, summing to 3.2 min.", "r²SCAN single point with band energies (32 atoms, 256 k-points, bands at 66 k-points, spin-polarised): 74 s on 16 vCPUs (Intel Xeon).", "r²SCAN single point with density of states (32 atoms, 32 k-points, 256-point k-mesh for the density of states, spin-polarised): 22 s on 16 vCPUs (Intel Xeon).", "r²SCAN+SOC single point with density of states (32 atoms, 32 k-points, 256-point k-mesh for the density of states): 2.8 min on 16 vCPUs (Intel Xeon).", "Together these used 3.4 vCPU-hours."]}}